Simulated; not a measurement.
{"formula": "Sr2MgIn4Al3", "space_group": "P-4m2", "property": "orbital make-up of the electronic states", "method": {"name": "r²SCAN, with Löwdin's projections of the states", "program": "our DFT code", "known_error": "In our tests on 61 crystals, our DFT code and VASP agreed within 0.05 eV on a centre and 1 point on a share nine times in ten, but another choice of orbitals often changes a share by 10 to 60% of itself, and typically moves a centre by 0.1 eV, or by 0.3 for an early metal's d and 0.7 for a metal's p."}, "notes": ["Our DFT code projects the states on free atoms' orbitals, made orthogonal by Löwdin's method, and our own script averages over energy, so counts and shares are approximate.", "A shell's centre is the mean energy of the middle 80% of its filled states, over all its element's atoms, and its marks are the means around their 10% and 90% points. Its count includes its share of the bonds, so a formally empty shell has one too.", "Energies are from the Fermi level, and states are counted down to −17 eV. A shell may have gaps between its marks, so its centre is a mean and needn't be a level. Weight in a distant band can pull a mark far out, and the centre too.", "Densities of states are of both spins, and are converged to about 5%, except beside narrow peaks and in dips. Those at the Fermi level are averaged over about 0.1 eV, so beside a steep edge they take in its tail.", "The rest of the states lies in shells that aren't named, such as most elements' outer s, or in no orbital, as between the atoms. Most metals' empty p shells aren't projected on, so their neighbours' counts and shares take in part of that weight.", "The empty d shell of Sr is projected on for the shares, and not for the counts.", "The d shell of Sr is wide enough to take in part of the neighbours' states, so its weight at the Fermi level can be too high.", "These states are calculated without spin–orbit coupling, which would split In 5p."], "values": {"filled_shells": {"In 5s": {"electrons_per_atom": 1.2, "centre_eV": -6.03, "lower_mark_eV": -8.6, "upper_mark_eV": -2.1}, "In 5p": {"electrons_per_atom": 2.6, "centre_eV": -2.72, "lower_mark_eV": -6.6, "upper_mark_eV": -0.7}, "Al 3p": {"electrons_per_atom": 2.4, "centre_eV": -3.05, "lower_mark_eV": -7.0, "upper_mark_eV": -0.9}}, "states_at_the_fermi_level_per_eV_per_atom": 0.22, "mean_states_per_eV_per_atom_in_ranges_from_the_fermi_level": {"−1.5 to 0 eV": 0.38, "−0.3 to 0 eV": 0.23, "0 to 0.3 eV": 0.24, "0 to 1.5 eV": 0.38}, "shares_at_the_fermi_level_percent": {"In 5p": 45, "Al 3p": 19, "Sr 4d": 19, "In 5s": 9, "the rest": 8}, "states_at_the_fermi_level_per_eV_per_atom_of_its_element": {"Sr 4d": 0.2, "In 5s": 0.05, "In 5p": 0.24, "Al 3p": 0.14}}, "structure": {"cell": {"a": 4.655, "c": 11.879}, "sites": [["Sr", "2g", 0, 0.5, 0.2561], ["Mg", "1a", 0, 0, 0], ["In", "1c", 0.5, 0.5, 0.5], ["In", "1d", 0, 0, 0.5], ["In", "2g", 0, 0.5, 0.8608], ["Al", "1b", 0.5, 0.5, 0], ["Al", "2g", 0, 0.5, 0.6355]], "relaxed_in": "r²SCAN", "starting_structure": "a calculated one from the Alexandria database"}, "ground_state": {"method": "r²SCAN", "program": "our DFT code", "energy_above_hull_meV_per_atom": 31, "magnetic_order": "none"}, "notes_on_the_results": {"notes": ["Within 1.5 eV of the Fermi level the density of states, per eV and atom and averaged over about 0.1 eV, is highest (0.61) at +0.90 eV. Within 1.5 eV of the Fermi level it is lowest (0.15) at +0.45 eV."]}, "run_times": {"this_property": ["Our DFT code, r²SCAN single point with density of states, 2 runs (10 atoms, 192 k-points, 1,176-point k-mesh for the density of states): 28 to 29 s each on 16 vCPUs (AMD EPYC).", "Of these, the runs added for the analysis of the shells (methods run: r²SCAN) used 7.7 vCPU-minutes.", "Of these, the runs added for the analysis of the Fermi level (methods run: r²SCAN) used 7.5 vCPU-minutes.", "A calculation may also rest on runs that weren't added for it."]}}